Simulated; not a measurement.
{"formula": "Cr2GeC", "space_group": "P6_3/mmc", "property": "surface energy and work function", "of": {"face": "(0 0 0 1)", "terminations": ["Ge, with Cr at 1.99 Å beneath it as cut", "Cr, with C at 1.03 Å beneath it as cut"]}, "method": {"name": "r²SCAN on a slab", "program": "dft", "known_error": "In our r²SCAN tests on four faces of Fe and Ni, work functions were 0.25 to 1.0 eV too low, and Fe's mean surface energy matched measurement; other magnets' are untested."}, "notes": ["The slab was started in the crystal's magnetic order, and no other was tried at the face.", "The surface stress is rough: in our test on one face of a metal, it went from 0.8 to 1.9 N/m with the mesh and the thickness.", "The moments are sizes, for each element's outermost atoms, however deep those lie. Each is within a sphere whose radius is about 0.4 of its atom's shortest bond, so a change in that bond at the face changes the value by that alone.", "The cut breaks 37.9 Cr–Ge (2.64 Å) bonds per nm², for the two new faces together.", "The slab's two sides differ, so its energy and stress are their means, and any pair of numbers is in the order of the terminations.", "The slab is bare and stoichiometric. A learned potential (PET-OMat) chose its cut and starting positions, from which r²SCAN relaxed it, with its middle held. A reconstruction may have been missed, and no other thickness was tried.", "The remaining notes are on the crystal's structure and ground state.", "r²SCAN can give a metal moments that are too large, or that the real one lacks, and can choose the wrong order."], "structure": {"cell": {"a": 3.024, "c": 12.039}, "sites": [["Cr", "4f", "1/3", "2/3", 0.585], ["Ge", "2c", "1/3", "2/3", 0.25], ["C", "2a", 0, 0, 0]], "relaxed_in": "r²SCAN", "starting_structure": "a calculated one from the Materials Project", "slab": {"atoms": 8, "thickness_A": 12.0, "surface_cell": {"a": 3.02, "b": 3.02, "gamma": 120.0}}}, "values": {"mean_surface_energy_J_per_m2": 1.87, "work_function_eV": [5.36, 4.23], "mean_tensile_surface_stress_averaged_over_directions_N_per_m": 1.7, "outer_atoms_move_out_from_slab_middle_A": [{"Ge": 0.21}, {"Cr": -0.12}], "moment_within_spheres_of_topmost_atoms_μB": [{"Cr": 2.04}, {"Cr": 2.62}], "their_moment_within_spheres_in_the_crystal_μB": [{"Cr": 1.94}, {"Cr": 1.94}]}, "ground_state": {"method": "r²SCAN", "program": "dft", "energy_above_hull_meV_per_atom": 0, "magnetic_order": "antiferromagnetic"}, "notes_on_the_results": {"notes": ["Another cut of this face gives 1.87 J/m², as the mean of its two sides.", "Another cut of this face gives 1.98 J/m²."]}, "run_times": {"this_property": ["The learned potential PET-OMat, first guess at the structure, which DFT may not use (8 atoms): 9 s on 4 vCPUs (AMD EPYC).", "The learned potential PET-OMat, screening and relaxations of candidate slabs, 3 runs (at most 96 atoms): from 34 s (1 face) to 4.0 min (13 faces) on 16 vCPUs, summing to 5.6 min.", "r²SCAN relaxation in a fixed cell, 5 runs (spin-polarised, cell with vacuum): from 18 s (8 atoms, 144 k-points, 6 steps) to 5.7 min (40 atoms, 36 k-points, 7 steps) on 16 vCPUs, summing to 9.8 min.", "r²SCAN single point, 7 runs (spin-polarised): from 16 s (8 atoms, 1,944 k-points) to 4.7 min (40 atoms, 90 k-points, cell with vacuum) on 16 vCPUs (AMD EPYC), summing to 12 min.", "r²SCAN single point, 2 runs (8 atoms, 324 k-points, spin-polarised, cell with vacuum): 42 to 45 s each on 4 vCPUs (AMD EPYC).", "Together these used 7.3 vCPU-hours.", "These runs were for 5 cuts of its faces together."]}}